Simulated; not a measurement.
{"series": "cyclo[C(C(CH2)(CH3))CHCHC(CH3)CHCH]* + O* → cyclo[C(C(CH)(CH3))CHCHC(CH3)CHCH]* + OH*, on the clean faces of conductors", "what_changes": "the face", "about": "These values are gathered from the members' own records, and the series may have further members that aren't given here. A pair of members is compared in the methods that have both. The methods disagree on it if two put it in opposite orders, each by more than any stated margin, and it's otherwise too close to tell if one is within that margin. Signs are counted likewise. A percentage is null where the mean size is within the margin. Agreement between methods doesn't show that they're right.", "quantities": [{"quantity": "the reaction's energy, in eV", "methods_and_checks": ["Plane-wave PAW DFT. rev-vdW-DF2 made the structures and vibrations, from starts that learned potentials proposed, and r²SCAN+rVV10, optB88-vdW and RPBE are single points on those structures. optB88-vdW is close kin to rev-vdW-DF2, so their agreement shows little, and RPBE has no dispersion, so it binds large fragments too weakly. A star marks what is adsorbed. Each fragment is alone in its cell on a clean face, where a film that grows is crowded and rough. Energies are electronic, with no zero-point energy unless they say so. Against 9 binding energies of H, O and small molecules on Ru, Rh and Ir, derived from measurements, the mean absolute error was 0.33 eV (29% of the mean size) in rev-vdW-DF2, 0.49 (43%) in r²SCAN+rVV10, 0.33 (29%) in optB88-vdW and 0.29 (25%) in RPBE. In rev-vdW-DF2, all of them were too strong. RPBE's error is mostly that of NH₃ and two alkanes, which it binds too weakly or not at all. In rev-vdW-DF2, 7 differences between them of over 0.2 eV (0.61 on average) were 25% off, and 100% had the right sign. So rev-vdW-DF2 missed our pass mark (0.2 eV and 25%, with differences under 50% off and 85% right in sign). Trends between faces are barely tested. No measured case had a halogen, a precursor or a large ligand, or was on Mo or a compound."], "members": [{"member": "Ru(0001)", "rev-vdW-DF2": 0.52, "r²SCAN+rVV10": 0.57, "optB88-vdW": 0.55, "RPBE": 0.47}, {"member": "Ru(10-11)", "rev-vdW-DF2": 0.38, "r²SCAN+rVV10": 0.36, "optB88-vdW": 0.4, "RPBE": 0.4}], "agreement": {"margin": 0.05, "all methods but RPBE": {"on_each_member's_sign": {"agree": 2, "disagree": 0}, "on_each_pair's_order": {"agree": 1, "disagree": 0}}, "all methods": {"on_each_member's_sign": {"agree": 2, "disagree": 0}, "on_each_pair's_order": {"agree": 1, "disagree": 0}}, "r²SCAN+rVV10 against rev-vdW-DF2": {"on_each_member's_sign": {"agree": 2, "disagree": 0}, "on_each_pair's_order": {"agree": 1, "disagree": 0}, "mean_difference": 0.015, "mean_absolute_difference_as_percent_of_the_mean_size": 7.8, "mean_absolute_difference_in_changes_between_members_as_percent_of_their_mean_size": 50.0}, "optB88-vdW against rev-vdW-DF2": {"on_each_member's_sign": {"agree": 2, "disagree": 0}, "on_each_pair's_order": {"agree": 1, "disagree": 0}, "mean_difference": 0.025, "mean_absolute_difference_as_percent_of_the_mean_size": 5.6, "mean_absolute_difference_in_changes_between_members_as_percent_of_their_mean_size": 7.1}, "RPBE against rev-vdW-DF2": {"on_each_member's_sign": {"agree": 2, "disagree": 0}, "on_each_pair's_order": {"agree": 1, "disagree": 0}, "mean_difference": -0.015, "mean_absolute_difference_as_percent_of_the_mean_size": 7.8, "mean_absolute_difference_in_changes_between_members_as_percent_of_their_mean_size": 50.0}}}, {"quantity": "the barrier, as the rise from the reactants to the highest of them, the top and the products, in eV", "methods_and_checks": ["Plane-wave PAW DFT. rev-vdW-DF2 made the structures and vibrations, from starts that learned potentials proposed, and r²SCAN+rVV10, optB88-vdW and RPBE are single points on those structures. optB88-vdW is close kin to rev-vdW-DF2, so their agreement shows little, and RPBE has no dispersion, so it binds large fragments too weakly. A star marks what is adsorbed. Each fragment is alone in its cell on a clean face, where a film that grows is crowded and rough. Energies are electronic, with no zero-point energy unless they say so. Against 15 barriers of small molecules on Ru, Rh, Ir and NiAl, derived from measurements (three are those of functionals that match molecular beams, one of them RPBE), the mean absolute error was 0.41 eV (46% of the mean size) in rev-vdW-DF2, 0.50 (55%) in r²SCAN+rVV10, 0.35 (39%) in optB88-vdW and 0.16 (18%) in RPBE. On average rev-vdW-DF2 put the 7 from the gas 0.56 eV (77%) too low, the 5 splittings on the surface 0.29 eV (31%) too low and the 3 recombinations 0.28 eV (22%) too high. In rev-vdW-DF2, 29 differences between them of over 0.2 eV (0.87 on average) were 58% off, and 86% had the right sign. So rev-vdW-DF2 missed our pass mark (0.2 eV and 25%, with differences under 50% off and 85% right in sign). RPBE met it. Trends between faces are barely tested. No measured case had a halogen, a precursor or a large ligand, or was on Mo or a silicide."], "members": [{"member": "Ru(0001)", "rev-vdW-DF2": 1.58, "r²SCAN+rVV10": 1.74, "optB88-vdW": 1.63, "RPBE": 1.56}, {"member": "Ru(10-11)", "rev-vdW-DF2": 1.36, "r²SCAN+rVV10": 1.42, "optB88-vdW": 1.42, "RPBE": 1.41}], "agreement": {"margin": 0.05, "all methods but RPBE": {"on_each_member's_sign": {"agree": 2, "disagree": 0}, "on_each_pair's_order": {"agree": 1, "disagree": 0}}, "all methods": {"on_each_member's_sign": {"agree": 2, "disagree": 0}, "on_each_pair's_order": {"agree": 1, "disagree": 0}}, "r²SCAN+rVV10 against rev-vdW-DF2": {"on_each_member's_sign": {"agree": 2, "disagree": 0}, "on_each_pair's_order": {"agree": 1, "disagree": 0}, "mean_difference": 0.11, "mean_absolute_difference_as_percent_of_the_mean_size": 7.5, "mean_absolute_difference_in_changes_between_members_as_percent_of_their_mean_size": 45.5}, "optB88-vdW against rev-vdW-DF2": {"on_each_member's_sign": {"agree": 2, "disagree": 0}, "on_each_pair's_order": {"agree": 1, "disagree": 0}, "mean_difference": 0.055, "mean_absolute_difference_as_percent_of_the_mean_size": 3.7, "mean_absolute_difference_in_changes_between_members_as_percent_of_their_mean_size": 4.5}, "RPBE against rev-vdW-DF2": {"on_each_member's_sign": {"agree": 2, "disagree": 0}, "on_each_pair's_order": {"agree": 1, "disagree": 0}, "mean_difference": 0.015, "mean_absolute_difference_as_percent_of_the_mean_size": 2.4, "mean_absolute_difference_in_changes_between_members_as_percent_of_their_mean_size": 31.8}}}]}